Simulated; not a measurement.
{"formula": "Sr2Co2P2N", "space_group": "C2/m", "property": "magnetic ordering temperature, exchange couplings and magnons", "method": {"name": "r²SCAN linear response, with a classical Monte Carlo", "program": "The DFT code and UppASD 6.0.2"}, "notes": ["The spins are turned slightly, with all the electrons free to relax, and the energy is mapped on E = −Σ J e·e over pairs of unit vectors, so a positive J favours parallel spins.", "The model leaves out anisotropy, which can hold a collinear order against a small gain.", "The Curie–Weiss temperature is much rougher than an ordering temperature, and can have the wrong sign where couplings compete.", "A coupling's neighbours are the number of such pairs that an atom of its first site has, on average.", "The remaining notes are on the crystal's structure and ground state.", "r²SCAN can give a metal moments that are too large, or that the real one lacks, and can choose the wrong order.", "r²SCAN puts the magnetic metals Cr, Fe and Co too low in energy beside many of their compounds, so this crystal's energy above the hull may be too high."], "caution": "Some of these results are doubtful; see the notes after them.", "structure": {"cell": {"a": 10.977, "b": 3.802, "c": 6.958, "beta": 122.97}, "sites": [["Sr", "4i", 0.4439, 0, 0.6923], ["Co", "4i", 0.1816, 0, 0.0618], ["P", "4i", 0.1949, 0, 0.7535], ["N", "2a", 0, 0, 0]], "relaxed_in": "r²SCAN", "starting_structure": "a calculated one from the Alexandria database"}, "values": {"neel_temperature_K": null, "mean_field_temperature_K": null, "curie_weiss_temperature_K": -628, "model_keeps_the_order": false, "magnon_bandwidth_meV": null, "mean_spins_with_what_they_induce_μB": {"Co": 1.26}, "chief_couplings": [{"pair": "Co–Co", "distance_Å": 2.83, "neighbours": 2, "spins": "parallel", "J_meV": 13.1}, {"pair": "Co–Co", "distance_Å": 3.59, "neighbours": 1, "spins": "opposed", "J_meV": -122.7}, {"pair": "Co–Co", "distance_Å": 3.8, "neighbours": 2, "spins": "parallel", "J_meV": -19.6}, {"pair": "Co–Co", "distance_Å": 5.23, "neighbours": 2, "spins": "opposed", "J_meV": -18.4}, {"pair": "Co–Co", "distance_Å": 5.81, "neighbours": 4, "spins": "opposed", "J_meV": 7.4}, {"pair": "Co–Co", "distance_Å": 6.08, "neighbours": 2, "spins": "parallel", "J_meV": -2.5}, {"pair": "Co–Co", "distance_Å": 6.37, "neighbours": 4, "spins": "parallel", "J_meV": 1.2}]}, "ground_state": {"method": "r²SCAN", "program": "dft", "energy_above_hull_meV_per_atom": 98, "magnetic_order": "antiferromagnetic"}, "notes_on_the_results": {"notes": ["The state that began with all its spins parallel has moments of quite other sizes, and lies 22 meV per spin above this order in r²SCAN, which is far less than in the model. So its spins don't follow the model, and none of these values can be relied on.", "In this calculation it is a metal.", "All of one atom's couplings add up to: Co +112 meV. In such a sum each counts as positive where it favours this order. The model fades them out between 12 and 24 Å, and each sum is of the faded ones, though the chief couplings are given whole. In the model, parallel spins lie 137 meV per spin above this order, with the structure held.", "Cooled in UppASD, the model ends in a spiral or canted state, 24 meV per spin below this order. That gain is 29.6% of the cooled state's energy. In that state the Co–Co pairs at 2.83 Å that are parallel in this order have a mean cosine of −0.97, and the Co–Co pairs at 5.81 Å that are opposed in this order have a mean cosine of +0.97.", "In a classical Monte Carlo (UppASD) the cooled state orders at 210 K, against 616 K in mean field. Since that state isn't the collinear order that was calculated, neither of its temperatures is given as a value. Couplings from small turns may not hold so far from the calculated order, so they suggest only that turning some spins would lower it.", "The response is on a k-mesh of 540 points, with a smearing of 0.1 eV.", "A metal's distant couplings converge slowly. In our test on 142 metals of up to 16 atoms, by the force theorem, a k-mesh 1.5 times as fine, with the couplings faded out by 36 Å, changed the mean-field temperature by a median 1%. It changed those stiffnesses and magnon speeds that we would give as values by a median 3%, and one in ten by over 14%, and it reversed the order's stability against small turns in 9 of the metals.", "The remaining notes are on the crystal's structure and ground state.", "Against the structure on which the magnetic orders were first compared, the lowest one's relaxation strains the crystal by up to 1.4%."]}, "run_times": {"this_property": ["r²SCAN single point (14 atoms, 80 k-points, spin-polarised, light settings): 8 s on 4 vCPUs (AMD EPYC).", "r²SCAN single point with exchange couplings (14 atoms, 540 k-points, spin-polarised): 5.9 min on 16 vCPUs (Intel Xeon).", "UppASD, classical Heisenberg Monte Carlo temperature scan with the model's ground state (4 spins and 1,872 couplings per cell, supercells of some thousands of spins): 23 min on 2 vCPUs (AMD EPYC).", "Together these used 2.3 vCPU-hours."]}}